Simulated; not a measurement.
{"formula": "Mn3Rh4Sb", "space_group": "I4/mmm", "property": "relaxed structure and formation energy", "method": {"name": "r²SCAN", "program": "dft", "known_error": "On magnetic metals in our tests, it missed measured formation enthalpies by 0.08 eV per atom and volumes by 2% on average. Its competing phases and elements may have used any of our builds. Put on one zero, their energies agreed within 0.13 meV per atom in nine of ten, but about one magnetic run in fifty ended in another state."}, "notes": ["A learned potential took the relaxation's first steps, and DFT finished it. No distortion of lower symmetry was looked for, except any that an order of spins or orbitals brings, so the crystal may be unstable against one.", "The values with spin–orbit coupling rest on a further run, with no atom moved and the spins started along c. All the others leave it out.", "The hull is built from a list of measured and predicted phases of these elements, in the same method. Most of those were relaxed by a learned potential and then loosely by DFT, which in a few left the potential's cell as it was.", "In our tests the cohesive energies of 22 transition metals missed by 0.4 eV per atom on average, and a compound carries its elements' errors in proportion.", "The states at the Fermi level are averaged over about 0.1 eV.", "A label such as Mn1 counts that element's sites, in the structure's order.", "The formation energy is relative to antiferromagnetic δ-Mn (lower in r²SCAN than its usual form), fcc Rh and rhombohedral Sb.", "Our list of phases has no other structure of this formula, so none was compared.", "r²SCAN can give a metal moments that are too large, or that the real one lacks, and can choose the wrong order.", "r²SCAN's large moments on Mn made several metals' volumes over 5% too large in our tests."], "structure": {"cell": {"a": 4.372, "c": 12.288}, "sites": [["Mn", "2a", 0, 0, 0], ["Mn", "4e", 0, 0, 0.2478], ["Rh", "8g", 0, 0.5, 0.1258], ["Sb", "2b", 0, 0, 0.5]], "relaxed_in": "r²SCAN", "before_relaxation": {"source": "a guess, made by putting other elements into another crystal's structure, and relaxing or resizing it with learned potentials", "space_group": "I4/mmm", "cell": {"a": 4.37, "c": 12.315}, "sites": [["Mn", "2a", 0, 0, 0], ["Mn", "4e", 0, 0, 0.2477], ["Rh", "8g", 0, 0.5, 0.1257], ["Sb", "2b", 0, 0, 0.5]]}}, "values": {"formation_energy_eV_per_atom": -0.53, "energy_above_hull_meV_per_atom": 0, "cohesive_energy_eV_per_atom": 4.78, "band_gap_eV": 0.0, "states_at_fermi_level_per_eV_per_atom": 0.2, "unenhanced_sommerfeld_coefficient_mJ_per_K2_per_mol_of_atoms": 0.47, "density_g_per_cm3": 9.87, "volume_Å3_per_atom": 14.68, "magnetic_order": "ferromagnetic", "kind_of_order_is_decided_in_this_method": true, "net_moment_μB_per_formula_unit": 14.08, "formation_energy_with_spin_orbit_eV_per_atom": -0.525, "band_gap_with_spin_orbit_eV": 0.0, "states_at_fermi_level_with_spin_orbit_per_eV_per_atom": 0.2, "dimensions_of_bonding": 3, "is_polar": false, "nearest_neighbours_Å": {"Mn–Rh": 2.65, "Rh–Sb": 2.68}, "neighbours": {"Mn1": "8 Rh at 2.68 Å, 2 Mn at 3.05 Å and 4 Sb at 3.09 Å", "Mn2": "8 Rh (4 at 2.65 and 4 at 2.68 Å), 5 Mn (1 at 3.05 and 4 at 3.09 Å) and 1 Sb at 3.10 Å", "Rh": "6 Mn (2 at 2.65 and 4 at 2.68 Å), 2 Sb at 2.68 Å and 6 Rh (1 at 3.05 and 5 at 3.09 Å)", "Sb": "8 Rh at 2.68 Å and 6 Mn (4 at 3.09 and 2 at 3.10 Å)"}, "lowest_mixture_of_other_formulas": [{"formula": "Mn2Rh3Sb", "space_group": "P-3m1", "share_of_atoms": 0.5, "formation_energy_eV_per_atom": -0.527, "structure_is_by_analogy": true}, {"formula": "Mn5Rh6Sb", "space_group": "Immm", "share_of_atoms": 0.5, "formation_energy_eV_per_atom": -0.502, "structure_is_by_analogy": true}], "energy_above_that_mixture_meV_per_atom": -16}, "notes_on_the_results": {"notes": ["The relaxed crystal is itself among the listed phases, one built by analogy with a form of Rh₄Zn₃Sb.", "Its electrons could fill whole bands, but these overlap the next by at least 0.95 eV."]}, "run_times": {"relaxation_and_ground_state": ["The learned potential PET-OMat, first guess at the structure, which DFT may not use (8 atoms): 7 s on 4 vCPUs (AMD EPYC).", "r²SCAN single point, 11 runs (spin-polarised): from 9 s (8 atoms, 72 k-points) to 28 s (8 atoms, 800 k-points) on 4 vCPUs (AMD EPYC), summing to 3.2 min.", "r²SCAN single point, 5 runs (16 atoms, spin-polarised): from 12 s (200 k-points, light settings) to 25 s (384 k-points) on 16 vCPUs (AMD EPYC), summing to 88 s.", "r²SCAN relaxation, 4 runs (spin-polarised): from 11 s (8 atoms, 400 k-points, 5 steps) to 42 s (16 atoms, 180 k-points, 11 steps) on 16 vCPUs (AMD EPYC), summing to 1.7 min.", "r²SCAN single point with band energies (8 atoms, 800 k-points, bands at 172 k-points, spin-polarised): 19 s on 16 vCPUs (AMD EPYC).", "r²SCAN single point with density of states (8 atoms, 147 k-points, 1,176-point k-mesh for the density of states, spin-polarised): 26 s on 4 vCPUs (AMD EPYC).", "r²SCAN+SOC single point with density of states (8 atoms, 147 k-points, 1,176-point k-mesh for the density of states): 12 s on 16 vCPUs (AMD EPYC).", "Together these used 74 vCPU-minutes."]}}